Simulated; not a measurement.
{"formula": "Bi2CoSbO8", "space_group": "Cmmm", "property": "magnetic ground state among collinear orders", "method": {"name": "r²SCAN+U (U = 2.3 eV on Co)", "program": "dft", "known_error": "On oxides and halides with a U in our tests, it told rightly whether a magnet has a net moment or is an antiferromagnet in 158 of 184, missed measured ordered moments by 0.3 μB on average, and gave an order to 10 of 11 that really have none. Its competing phases and elements may have used any of our builds. Put on one zero, their energies agreed within 0.13 meV per atom in nine of ten, but about one magnetic run in fifty ended in another state."}, "notes": ["The moments are spins alone, and a site's is that within a sphere whose radius is about 0.4 of its atom's shortest bond.", "The values with spin–orbit coupling rest on a further run, with no atom moved and the spins started along c. All the others leave it out."], "caution": "Some of these results are doubtful; see the notes after them.", "values": {"magnetic_order": "antiferromagnetic", "kind_of_order_is_decided_in_this_method": false, "net_moment_μB_per_formula_unit": 0.0, "site_moments_μB": {"Co": [2.57, -2.57]}, "with_spin_orbit": {"sizes_of_spin_moments_μB": {"Co": 2.57}}, "without_it_on_the_same_k_points": {"sizes_of_spin_moments_μB": {"Co": 2.57}}, "list_of_orders": [{"order": "the ground state's order (spins opposed in none of the Co–Co pairs at 4.80 Å, all at 6.68 Å and none at 6.78 Å)", "energy_meV_per_magnetic_atom": -2.5}, {"order": "parallel spins", "energy_meV_per_magnetic_atom": 0}, {"order": "spins opposed in half of the Co–Co pairs at 4.80 Å, all at 6.68 Å and all at 6.78 Å", "energy_meV_per_magnetic_atom": 9.3}, {"order": "spins opposed in half of the Co–Co pairs at 4.80 Å, none at 6.68 Å and all at 6.78 Å", "energy_meV_per_magnetic_atom": 12.8}, {"order": "spins opposed in all of the Co–Co pairs at 4.80 Å, none at 6.68 Å and none at 6.78 Å", "energy_meV_per_magnetic_atom": 35}]}, "structure": {"cell": {"a": 6.785, "b": 6.803, "c": 6.682}, "sites": [["Bi", "4k", 0, 0, 0.2446], ["Co", "2b", 0.5, 0, 0], ["Sb", "2c", 0.5, 0, 0.5], ["O", "4g", 0.205, 0, 0], ["O", "4h", 0.2042, 0, 0.5], ["O", "8n", 0, 0.3157, 0.2668]], "relaxed_in": "r²SCAN+U (U = 2.3 eV on Co)", "starting_structure": "a calculated one from the Alexandria database"}, "ground_state": {"method": "r²SCAN+U", "program": "dft", "energy_above_hull_meV_per_atom": 90}, "notes_on_the_results": {"notes": ["By their coarse meshes of k-points, the list's energies can be several meV off.", "The magnetic order is undecided, since the lowest states are too close to rank with confidence. One of them has a net moment of 2.7 μB per formula unit, and the values are for another. Spins are parallel out to 4.80 Å, and opposed in all of the Co–Co pairs at 6.68 Å and in none at 6.78 Å. The spins form alternating (001) layers, 6.7 Å apart.", "This is the lowest state found from eight collinear starts. The list's distances and energies, per Co, are from rougher runs with fewer k-points, on the structure relaxed from parallel spins. With the full k-points, and relaxed only where that promised a gain, this state lies 1.9 meV per Co below parallel spins. Relaxing this order promised next to no gain, so its structure is the one to which the parallel start relaxed. The list leaves out further states, from +23 up.", "The electrons with a U may settle in several states, and this is the lowest that a search found in this cell.", "The crystal comes out as a metal with its U, which suits insulators: a U favours moments, and an order of charges or orbitals that would open a gap can be missed."]}}